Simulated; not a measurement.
{"formula": "VGaAl2", "space_group": "I4/mmm", "property": "optical response and colour of a metal", "method": {"name": "r²SCAN", "program": "dft", "known_error": "In our tests on 21 metals, its reflectance near 633 nm missed the measured one by 4 percentage points in the median, but by 19 to 28 in copper, TiN and AuAl₂, and in an earlier test by 38 in VN."}, "notes": ["The spectrum is that of independent particles, without local fields or spin–orbit coupling. The free electrons' damping isn't calculated, but taken as 0.1 eV. The transitions between bands are smeared by 0.1 eV, and their lifetimes, which would smooth peaks and dips, are left out.", "A reflectance is a flat surface's at normal incidence, and the colour is that of its mirror reflection in daylight. They and ε are means over polarisations. The film is free-standing and has that mean ε, and the sunlight is AM1.5G. The sphere is far smaller than the wavelength, and a value for a range is a mean over photon energy. The dip is the lowest clear local minimum from 390 to 750 nm, and its place is only rough.", "The lowest plasmon is taken as the first energy at which ε₁ rises through zero with an ε₂ under 2, or under 5 if that zero is sharp. The strongest peak of energy loss can lie far higher. Over 8 eV ε₁ often grazes zero, so the plasmon can be many eV wide, and another zero could have counted. Its energy hasn't been tested against measurement."], "structure": {"cell": {"a": 3.726, "c": 8.302}, "sites": [["V", "2a", 0, 0, 0], ["Ga", "2b", 0, 0, 0.5], ["Al", "4d", 0, 0.5, 0.25]], "relaxed_in": "r²SCAN", "starting_structure": "a calculated one from the Alexandria database"}, "values": {"unscreened_plasma_energy_of_free_electrons_eV": 1.59, "least_unscreened_plasma_energy_over_polarisations_eV": 1.29, "polarisation_of_plasmon_and_onset": "across c", "lowest_plasmon_eV": 17.39, "interband_onset_eV": null, "reflectance_percent": {"450 nm": 56, "550 nm": 58, "633 nm": 55, "650 nm": 54}, "permittivity_at_633_nm": {"ε1": 22, "ε2": 26}, "dip_in_reflectance": {"wavelength_nm": 390, "reflectance_percent": 50}, "interband_ε2": {"0.5 eV": 14, "0.75 eV": 16, "1 eV": 17, "1.25 eV": 14, "1.5 eV": 16, "2 eV": 26, "3 eV": 22, "5 eV": 24}, "colour_CIELAB": {"L*": 80, "a*": -2, "b*": 1, "C*": 2}, "sunlight_absorbed_by_an_opaque_piece_percent": 47, "daylight_through_a_10_nm_film_percent": 13, "width_of_hyperbolic_range_eV": 0.0, "absorption_of_a_small_sphere_in_water_um2_per_um3": {"400 to 700 nm": 7.5, "700 to 1350 nm": 2.0}, "mean_interband_ε2_from_800_to_2500_nm": 16}, "ground_state": {"method": "r²SCAN", "program": "dft", "energy_above_hull_meV_per_atom": 2, "magnetic_order": "none"}, "notes_on_the_results": {"notes": ["The free electrons' plasma energy is 1.59 eV (1.7 across c and 1.3 along c). The plasmon is given for light polarised across c, where the crystal conducts best. That polarisation's ε₁ first rises through zero at 0.25 eV, but with an ε₂ of 26 that is too damped to count as a plasmon. The lowest zero that is sharp, or has little loss, is the plasmon at 17.39 eV.", "Up to 8 eV, the mean ε₂ of the transitions between bands has local peaks of 33 at 2.3 eV and 29 at 4.8 eV. For light polarised across c, the ε₂ of the transitions between bands is already over 1 at 0.3 eV, the lowest energy that is looked at, so no onset is given. A clear window, in which it stays under 1 just above the plasmon, is looked for only where the plasmon lies under 5 eV.", "At 633 nm, depending on the polarisation, it reflects 51% across c and 61% along c, a contrast of 10 points.", "The absorption of a small sphere of it in water has no strong, clear peak between 0.5 and 5 eV, but rises to 21 μm² per μm³ by 5 eV. The sphere's plasmon needs ε₁ near −3.5 and a small ε₂.", "From 4.35 eV to 4.76 eV, ε₁ is negative for one polarisation and positive for another. But to count as hyperbolic it has to be larger in size than ε₂ in both, and no such range is 0.05 eV wide. Within that stretch it comes nearest at 4.72 eV, where ε is −3.1 + 22i across c and 6.3 + 44i along c."]}, "run_times": {"this_property": ["r²SCAN single point with independent-particle optics (4 atoms, 1,024 k-points, 24 empty bands): 73 s on 4 vCPUs (AMD EPYC)."]}}